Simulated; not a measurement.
{"formula": "La4Al2O9", "space_group": "P2_1/c", "property": "point defect", "of": {"defect": "Ce on La's site", "site": ["La", "4e", 0.4721, 0.5811, 0.188]}, "method": {"name": "r²SCAN supercell at one k-point, searched from several starting structures in PBEsol, corrected for its size, and set against HSE06's band edges", "program": "VASP 6.6.1, with our DFT code for the band edges and the permittivity, and pydefect 0.10.1 for the correction", "known_error": "Levels of a 4f shell weren't checked against measurement, but in r²SCAN Eu's lay 1.1 and 2.9 eV nearer the valence band, in two crystals, than an empirical model of spectra puts them; formation energies were 0.5 eV off for Schottky and Frenkel pairs, nearly all in halides, and a like calculation of neutral oxygen vacancies was 0.8 eV off."}, "notes": ["Each charge's spin was chosen at a k-point that splits degenerate levels, and in PBEsol unless another came close there, so a higher one may be the true one. Only the nearest neighbours are listed, so longer bonds may be left out.", "The remaining notes are on the crystal's structure and ground state.", "The gap in r²SCAN is typically 20 to 30% too narrow, by our tests."], "caution": "Some of these results are doubtful; see the notes after them.", "values": {"stable_charges": null, "transition_levels": null, "formation_energy_with_fermi_level_at_valence_band_top_eV": null, "formation_energy_with_fermi_level_in_mid_gap_eV": null}, "structure": {"cell": {"a": 7.946, "b": 11.087, "c": 11.449, "beta": 109.82}, "sites": [["La", "4e", 0.0246, 0.0943, 0.2922], ["La", "4e", 0.1667, 0.6256, 0.5737], ["La", "4e", 0.3369, 0.1262, 0.9173], ["La", "4e", 0.4721, 0.5811, 0.188], ["Al", "4e", 0.1503, 0.1937, 0.6229], ["Al", "4e", 0.2721, 0.6957, 0.8689], ["O", "4e", 0.0633, 0.7392, 0.8778], ["O", "4e", 0.0703, 0.0079, 0.8981], ["O", "4e", 0.1374, 0.2284, 0.4708], ["O", "4e", 0.2029, 0.0445, 0.6748], ["O", "4e", 0.2694, 0.7172, 0.2388], ["O", "4e", 0.281, 0.2156, 0.2471], ["O", "4e", 0.279, 0.5443, 0.8268], ["O", "4e", 0.4146, 0.7336, 0.0172], ["O", "4e", 0.4252, 0, 0.1064]], "relaxed_in": "r²SCAN", "starting_structure": "a calculated one from the Materials Project"}, "ground_state": {"method": "r²SCAN", "program": "our DFT code", "energy_above_hull_meV_per_atom": 12, "magnetic_order": "none"}, "notes_on_the_results": {"notes": ["Charges from +1 to −3 were calculated, in a supercell of 120 atoms whose images lie 11.5 Å apart. There, at one mean-value k-point, away from Γ, VASP relaxed 22 defect structures with PBEsol, and then, with r²SCAN, the best at each charge that the defect held. A relaxation stops, often at its first step in the second functional, once it is predicted to gain under 4 meV more in the first or 8 meV in the second, and that gain is counted. One that runs out of steps may have up to 50 meV left. The size correction (after Kumagai and Oba) uses a static permittivity of 13.2 to 17.8 by axis. Of three sites it is on the one that is lowest at a charge of +1, by 0.05 and 0.10 eV in PBEsol. Its other charges were started only there, and on another site its levels may differ. Of the four sites that La has, only three were calculated.", "The band edges are HSE06's, by our DFT code, 5.7 eV apart. Aligned by the mean electrostatic potential, HSE06's valence-band top lies 0.71 eV below r²SCAN's, and its conduction-band bottom 0.25 eV above r²SCAN's, whose gap is 4.76 eV with the supercell's settings. Unless it is said below, a deep level stays put while those edges move, so its depth changes by that edge's shift.", "The defect's levels aren't settled, since at a charge of −1 a run didn't finish or didn't settle.", "The study goes on without counting those runs of the defect, so none of the numbers below is settled. As the Fermi level rises through the gap, the defect's charge goes from +1 to 0. (+1/0) lies 3.10 eV above the valence-band top and 2.62 eV below the conduction-band bottom. A missing state could only deepen the donor level.", "At a charge of +1, it has 6 O at 2.18 to 2.41 Å, where La had 6 O at 2.37 to 2.51 Å. At a charge of 0, with one unpaired electron and 96% of the atoms' spin on one Ce, it has 6 O at 2.34 to 2.51 Å, where La had 6 O at 2.37 to 2.51 Å.", "Formation energy, not settled: −0.18 eV with the Fermi level in mid-gap (−3.04 eV at the valence-band top and 0.06 eV at the conduction-band bottom), under the conditions of growth that favour the defect most, with chemical potentials, counted from the elements at 0 K, of −1.90 eV for Ce and −1.97 eV for La, in equilibrium with solid La₂O₃ from the Materials Project and solid La₅Ce₃O₁₂ (structure by analogy). Where the energy is below zero, the defect would form until it had moved the Fermi level. These energies put the crystal 12 meV per atom above its competing phases of other formulas, which is within the functional's error, so it is taken as level with them, which narrows the chemical potentials' range or fixes them.", "At a charge of 0 the defect can capture a hole from the valence-band top, which frees 3.10 eV. Its luminescence isn't settled, since its levels aren't, so these numbers are only for information. The atoms then move, by 2.4 amu^½ Å in mass-weighted distance, and give 1.07 eV to phonons, so the emission peaks at 2.02 eV. Of that relaxation, 0.32 eV is the correction for the cell's size, mostly for the ions' polarisation beyond it. The motion and its forces are only those within the cell. By the forces that set off that motion, the phonons' mean energy is 53 meV, and so the Huang–Rhys factor is 20. That makes the band 0.56 eV wide at half its height in the cold, and 0.64 eV at 300 K. The two states' parabolas cross 0.95 eV up, which is the classical barrier to capture without light. Any error in HSE06's gap passes into these energies.", "At a charge of −1 at least one starting structure didn't settle, or rearranged the whole cell, and is left out. Where Ce has a partly filled d or f shell, its levels are less sure, since r²SCAN misplaces such a shell. At a charge of −1 a state with two unpaired electrons lay lowest in PBEsol, but had some of its charge in a band. So the one that was kept, with no unpaired electrons, may be an excited state, and that charge more stable than it seems. Spin–orbit coupling is left out, though it is strong in the f shell of Ce. Much of the conduction-band bottom lies on La, whose 4f levels r²SCAN misplaces, so the defect's levels are less sure than usual. At a charge of −1 the extra electrons spread widely from each of the search's usual starting structures that settled in PBEsol, whose conduction band lies too low. So four distorted starting structures were relaxed again at a k-point where that band lies 0.38 eV higher. The lowest structure that kept those electrons localised was relaxed in r²SCAN at the usual k-point, and kept them there too."]}, "run_times": {"this_property": ["Our DFT code, r²SCAN single point (60 atoms, 12 k-points): 15 s on 16 vCPUs (AMD EPYC).", "Our DFT code, HSE06 single point with band energies (60 atoms, 6 k-points, bands at 1 k-point): 7.9 min on 32 vCPUs (AMD EPYC).", "Our DFT code, r²SCAN single point with band energies (60 atoms, 24 k-points, bands at 4 k-points): 22 s on 16 vCPUs (AMD EPYC).", "Our DFT code, r²SCAN DFPT Γ-point phonons, permittivity and Born charges with their ground state (60 atoms, 12 k-points, further k-points of its own for the field's response): 6.8 min on 16 vCPUs (AMD EPYC).", "pydefect, finite-size charge corrections, 26 runs: 2 to 4 s each on 4 vCPUs, summing to 67 s.", "Its runs, timed or not, include those on the perfect crystal, and any on an element, but not those behind its hull of competing phases."]}}